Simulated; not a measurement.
{"film": "amorphous In–Ga–Zn oxide (In:Ga:Zn = 4:1:1)", "defect": "an oxygen vacancy", "method": "Plane-wave PAW DFT in VASP 6.6.1, with the potentials In_d, Ga_d_GW, Zn, O and H, at 450 eV, in a periodic amorphous cell of about 72 metal atoms, made self-consistent at the one k-point (¼, ¼, ¼). Each run begins with a rough one in PBEsol, which in a charged cell gives a BRMIX warning, as it starts from neutral atoms. Every run is a single point at a structure that r²SCAN relaxed in our DFT code, in a cell that a learned potential had quenched. A defect's structure is a minimum from a search about one site. It needn't be the lowest there, nor its charge the stable one. The cell has one defect for about 100 O, and a uniform background cancels any charge. Its O are matched to the perfect film's by the least movement, which also names any vacant site, and a distance from the defect is from the nearest of that site and its H. r²SCAN and LAK are meta-GGAs, and HSE06 is a screened hybrid. A quadrupole coupling, as NMR sees it, is C_Q = eQV_zz/h, where V_zz is the largest principal value in size of the electric field gradient at the nucleus, with the atoms at rest and no spin. η is that tensor's asymmetry, from 0 to 1, and near 1 the sign of C_Q means little. Q is 2.85783 for ²H, −25.58 for ¹⁷O, 772 for ¹¹⁵In, 107 for ⁷¹Ga and 122 for ⁶⁷Zn, in mb (Pyykkö, Mol. Phys. 116, 1328, 2018), the last good to 8%. The cores are frozen, so their polarisation is left out. The atoms described are any H, any hydroxyl's O, the nearest metal to any H on metal and, where electrons are trapped, the nearby metal or pair of metals whose spheres gain most s electrons in r²SCAN. Beside an H, those must also match the metals that hold the electrons in our DFT code. If that leaves no O or no metal, the most changed one is added, which is that within 4 Å whose 1s level the defect moves most, up or down. In, Ga and Zn count as bonded to O within 2.65, 2.35 and 2.5 Å, and to H within 2.45, 2.2 and 2.25, and H to O within 1.3.", "film's_making": "The film is modelled by 7 cubic, periodic and stoichiometric cells of 174 atoms, with no surface and no hydrogen of their own. A learned potential cooled each from a melt, at 10 K/ps from 1,900 to 700 K, at no pressure. 1 more of this film's cells was dropped for beginning to crystallise. r²SCAN relaxed the cells to zero pressure, though a cube keeps a shear stress of about 1 GPa, and aged them: it put a vacancy (neutral, and +2) or a proton at each O, or a hydride beside each metal atom, relaxed, undid that and relaxed again, and kept any form that was over 0.04 eV lower with no O–O or metal–metal bond. A wider search can still find lower ones. A sputtered or ALD film isn't made so, and its structure may differ.", "known_errors": "Against PySCF's r²SCAN with all electrons in 11 small molecules, the gradients at In, Ga and Zn were on average 10 to 12% too small with the usual potentials, and 2 to 4% with semicore ones, which free the next s and p shells. With either they were about 4% too small at O, and 3% too large at H. In four cells of amorphous InGaZnO₄, semicore potentials raised In's by 10%, Ga's by 9% and Zn's by 4%. No value here is corrected for that. In five defects' cells with the usual potentials, a cutoff of 600 eV or four k-points moved an element's in r²SCAN by under 1% on average. No larger cell was tried, and no second code has repeated a film.", "lab_check": "Against seven measured couplings of Zn, Ga and O in crystalline oxides and hydroxides, r²SCAN's median miss was 20%, which misses our bar of 15%, LAK's 20% and HSE06's 18%. r²SCAN's were 20 to 26% too small at three Ga, 43% at the one Zn, and up to 17% too large at three O. With semicore potentials, which we tried afterwards, its median miss was 18%. We found none at In or H, or in a film.", "series": "Quadrupole couplings: oxygen vacancies in amorphous In–Ga–Zn oxide (In:Ga:Zn = 4:1:1)", "cell": {"name": "cell 4, site 168", "atoms_with_no_defect": "In48 Ga12 Zn12 O102", "side_Å": 13.05, "film's_density_g/cm³": 6.37}, "charge": "0", "metals_about_the_vacant_site_in_the_perfect_film": "In2GaZn", "atoms_within_4_Å_of_the_defect_or_described_below,_by_their_numbers_in_this_cell,_xyz_in_Å": "the vacant site: 0.00 0.00 0.00; Ga 50: 1.20 -0.54 -0.15; In 0: 0.21 1.86 0.80; O 168: 0.54 -1.59 1.27; In 38: -1.33 -1.91 0.49; Zn 70: -0.66 -0.39 -2.40; O 96: 1.34 -1.34 -1.87; O 126: -1.38 2.39 -0.57; O 72: 2.93 0.11 0.15; O 120: -1.27 -2.11 -1.63; O 136: 0.15 1.21 -2.90; O 139: -3.04 -0.83 -0.02; O 146: 1.28 1.61 2.71; O 171: 1.55 3.04 -0.55; In 42: -3.13 1.33 -0.87; In 2: 0.61 -0.95 3.43; Zn 60: 2.92 0.78 2.19; O 121: -2.70 0.16 -2.63; In 21: 3.14 1.80 -1.14; In 40: -0.10 3.14 -2.16; O 163: -1.51 -0.76 3.48", "about_this_form": ["In r²SCAN this form's highest filled level lies 0.3 to 0.7 eV under the conduction edge. ", "The perfect film here is a lower form of the cell, to which the search for this defect led."], "nuclei": [{"nucleus": "¹⁷O of atom 120", "is": "the most changed O within 4 Å", "neighbours_(and_how_many_O_each_metal_has)": "Zn at 1.98 Å (5 O), In at 2.13 Å (4 O), In at 2.16 Å (6 O), In at 2.22 Å (6 O)", "from_the_defect_Å": 2.96, "in_the_perfect_film": "Zn at 2.02 Å (5 O), In at 2.15 Å (6 O), In at 2.17 Å (6 O), In at 2.20 Å (5 O)", "moved_from_there_Å": 0.13, "in_the_perfect_film_in_r²SCAN": {"C_Q_MHz": 1.62, "η": 0.77}, "C_Q_MHz": {"r²SCAN": -1.74, "LAK": -1.61, "HSE06": -1.89}, "η": {"r²SCAN": 0.41, "LAK": 0.44, "HSE06": 0.41}}, {"nucleus": "⁷¹Ga of atom 50", "is": "a metal with a share of the trapped electrons", "neighbours": "O at 1.88, 1.88 and 1.90 Å; nearest metal In at 2.77 Å", "from_the_defect_Å": 1.32, "in_the_perfect_film": "O at 1.89, 1.90, 1.90, 2.01 and 2.06 Å; nearest metal In at 2.96 Å", "moved_from_there_Å": 0.81, "s_electrons_gained_in_r²SCAN": 0.12, "in_the_perfect_film_in_r²SCAN": {"C_Q_MHz": -14.5, "η": 0.44}, "C_Q_MHz": {"r²SCAN": -11.6, "LAK": -11.0, "HSE06": -11.7}, "η": {"r²SCAN": 0.57, "LAK": 0.44, "HSE06": 0.52}}, {"nucleus": "¹¹⁵In of atom 0", "is": "a metal with a share of the trapped electrons", "neighbours": "O at 2.12, 2.16, 2.21 and 2.24 Å; nearest metal Ga at 2.77 Å", "from_the_defect_Å": 2.04, "in_the_perfect_film": "O at 2.12, 2.12, 2.12, 2.13 and 2.19 Å; nearest metal Zn at 3.08 Å", "moved_from_there_Å": 0.11, "s_electrons_gained_in_r²SCAN": 0.09, "in_the_perfect_film_in_r²SCAN": {"C_Q_MHz": 300, "η": 0.29}, "C_Q_MHz": {"r²SCAN": 327, "LAK": 329, "HSE06": 349}, "η": {"r²SCAN": 0.52, "LAK": 0.59, "HSE06": 0.54}}], "other_atoms_within_4_Å": {"columns": "the atom (and its neighbours), its distance from the defect in Å, C_Q in MHz in the perfect film in r²SCAN, the same here in r²SCAN, LAK and HSE06, and η here in r²SCAN", "rows": ["O 168 (In2Ga, was In3Ga) 2.10 3.04 4.92 4.62 5.30 0.28", "In 38 (4 O, was 5 O) 2.38 328 302 297 319 0.37", "Zn 70 (5 O) 2.52 -29.4 -31.6 -32.0 -33.0 0.62", "O 96 (In2GaZn) 2.66 -3.96 -4.54 -4.29 -4.66 0.85", "O 126 (In3Zn) 2.82 -3.71 -3.99 -3.83 -4.31 0.79", "O 72 (In2GaZn) 2.94 -1.98 1.58 1.48 1.65 0.18", "O 136 (InGaZn, was In2GaZn) 3.15 2.70 3.93 3.64 4.08 0.37", "O 139 (In4) 3.15 2.15 -2.41 -2.28 -2.51 0.84", "O 146 (InZn2) 3.40 -1.82 -1.00 -0.98 -0.94 0.67", "O 171 (In3Zn) 3.45 1.53 1.61 1.45 1.70 0.66", "In 42 (5 O) 3.51 -144 -189 -188 -201 0.52", "In 2 (5 O) 3.62 234 208 207 218 0.64", "Zn 60 (4 O) 3.74 26.2 28.0 28.5 28.7 0.55", "O 121 (In3Zn) 3.77 3.46 3.05 2.87 3.25 0.82", "In 21 (4 O) 3.79 -214 -205 -202 -217 0.96", "In 40 (6 O) 3.81 219 250 248 262 0.86", "O 163 (In2Zn) 3.87 4.74 4.60 4.34 4.81 0.97"]}, "run_times": ["r²SCAN ground state, with core levels and field gradients, in VASP, 2 runs (173 to 174 atoms): 624 to 1,008 s each on 16 vCPUs (AMD EPYC, Intel Xeon).", "LAK ground state, with core levels and field gradients, in VASP (173 atoms): 764 s on 16 vCPUs (AMD EPYC).", "HSE06 ground state, with core levels and field gradients, in VASP (173 atoms): 2,141 s on 16 vCPUs (Intel Xeon)."]}